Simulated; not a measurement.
{"formula": "NaAgPbF6", "space_group": "P4_2nm", "property": "spin–orbit splittings at the band edges", "method": {"name": "r²SCAN with spin–orbit coupling", "program": "dft", "known_error": "In our tests on 11 semiconductors with no atom heavier than tellurium, r²SCAN's split-off energies were typically 5% under the measured ones (in Carrier and Wei, arXiv:cond-mat/0403409), while its gaps are usually too narrow, and its spin splittings have had only one test against measurement (Sakano et al., arXiv:1205.3005)."}, "notes": ["The bands, and so the gap, were made self-consistent with spin–orbit coupling, with no atom moved.", "Coordinates of k are in the reciprocal axes of the conventional cell.", "The remaining notes are on the crystal's structure and ground state.", "r²SCAN puts Cu's and Ag's filled d levels too high, so such a compound's gap is typically 1 to 2 eV too narrow, and can close."], "structure": {"cell": {"a": 5.215, "c": 10.57}, "sites": [["Na", "2a", 0, 0, 0], ["Ag", "2a", 0, 0, 0.3304], ["Pb", "2a", 0, 0, 0.6643], ["F", "4c", 0.1836, 0.1836, 0.8156], ["F", "4c", 0.1945, 0.1945, 0.5208], ["F", "4c", 0.2171, 0.2171, 0.1584]], "relaxed_in": "r²SCAN", "starting_structure": "a calculated one from the Alexandria database"}, "values": {"r²SCAN_gap_without_the_coupling_eV": 0.8, "r²SCAN_gap_with_the_coupling_eV": 0.77, "valence_top_at": "near k = (0.46, 0.04, 0.5)", "conduction_bottom_at": "Γ", "valence_spin_splitting_meV": 4, "conduction_spin_splitting_meV": 0, "conduction_spin_splitting_coefficient_α_eV_Å": "under 0.05"}, "ground_state": {"method": "r²SCAN", "program": "dft", "energy_above_hull_meV_per_atom": 20, "magnetic_order": "none"}, "notes_on_the_results": {"notes": ["Without the coupling, neither edge is a threefold level that lies clear of the other bands, so no split-off energy is given.", "Spins at the valence edge: the band's two branches lie 4.1 meV apart. The edge lies 0.071 Å⁻¹ from R, where time reversal makes them meet, and 3.7 meV higher than the band there. At R the level is fourfold, or nearly, so no one linear coefficient describes it. In the directions that were tried, a step of 0.004 Å⁻¹ parts the two levels nearest the gap as an α of up to 0.18 eV Å would, which doesn't count.", "Spins at the conduction edge: the band's two branches lie within 1 meV of each other. Near Γ they have no splitting that is linear in k, or one with a coefficient under 0.05 eV Å."]}, "run_times": {"this_property": ["r²SCAN+SOC single point with band energies (18 atoms, 75 k-points, with a search for the band edges over many further k-points): 37 s on 16 vCPUs (AMD EPYC)."]}}